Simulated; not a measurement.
{"material": "AlAs₀.₁₂₅Sb₀.₈₇₅/Hg₀.₃₁₂₅Cd₀.₆₈₇₅Se on AlAs₀.₁₂₅Sb₀.₈₇₅(110)", "family": "junctions between semiconductors of different families", "design": {"substrate": "AlAs0.125Sb0.875", "face": "110", "first": "AlAs0.125Sb0.875", "second": "Hg0.3125Cd0.6875Se"}, "junction": "AlAs₀.₁₂₅Sb₀.₈₇₅/Hg₀.₃₁₂₅Cd₀.₆₈₇₅Se on AlAs₀.₁₂₅Sb₀.₈₇₅(110)", "substrate": "AlAs0.125Sb0.875", "face": "110", "method": "VASP. Each layer is strained to the substrate's lattice and relaxed in r²SCAN+rVV10. Its band edges are HSE06's, plus the shift that spin–orbit coupling gives the valence edge in r²SCAN. A superlattice of the two, relaxed in r²SCAN, lines them up. An alloy's conduction edge is the centre of its lowest unfolded valley. Its valence edge comes from the centre of its cell's three top levels, split again by the standard three-band formula, with its parents' calculated splitting under this strain and the cell's own strength of spin–orbit coupling.", "check_against_measurements": {"summary": "Against 14 measured junctions between families, the barrier for holes missed by 0.38 eV on average and by up to 0.75. Ten have germanium or its tin alloy as one side, six of them from one laboratory, and all ten steps came out too large in size. Only two join a III–V to a II–VI, and both came out about 0.2 eV too small. The other two, with silicon and copper chloride, came out 0.6 eV too small, and silicon-rich layers were left out of these rules after that was seen. Ten were measured on (001), where the offset depends on the interface's make-up, and all were calculated on (110). Barriers for electrons missed by 0.34 on average, their changes were no better than predicting none, and the gaps weren't scored.", "properties": {"barrier for holes": {"bar": "missed, with values 0.38 eV off on average against a bar of 0.34, though its error in a change is 0.17 where predicting no change has 0.49", "least_change_taken_as_resolved": "0.65 eV"}}, "failed": {"barrier for electrons": "an error in a change of 0.34 eV, against a bar of 0.17 and 0.33 for predicting no change"}}, "limits": "The atoms are at rest and the interfaces abrupt. Each layer is taken as coherent and uniform, whether or not it could be grown so. This method's gaps are mostly too small, by up to about 0.3 eV in cubic III–V compounds, 0.5 in cubic II–VI ones and 0.9 in ZnO, so it can close a narrow gap that is really open. Real interfaces between families mix and dope each other, which is left out. Against the centre of the top levels in cells of 256 atoms, in r²SCAN without spin–orbit coupling, an alloy's valence edge was mostly within 0.04 eV, but up to 0.12 too low in alloys of very unlike anions, whose highest, partly localised level lay up to 0.18 above it. The small cell also mixes the valleys, so the conduction edge can lie 0.3 eV above the cell's lowest level, and is then uncertain by about 0.1.", "definition": "A barrier is the step in energy that a carrier meets in passing from the first layer into the second, as the mean of the superlattice's two interfaces. For electrons it is the second layer's conduction edge less the first's, and for holes the first layer's valence edge less the second's.", "barriers_eV": {"HSE06": {"electrons": -1.507, "holes": 0.697}, "HSE06 with spin–orbit coupling": {"electrons": -1.507, "holes": 0.794}}, "alignment_as_calculated": "of type II, with electrons in the second layer and holes in the first, whose edges lie 0.01 eV apart (within the method's error of touching)", "first_layer": {"material": "AlAs0.125Sb0.875", "cell": "one special quasirandom structure of 32 atoms", "unstrained_a_by_Vegards_law_A": 6.102, "mean_strain_in_plane_percent": 0.0, "strain_along_growth_axis_percent": 0.03, "mean_tensile_stress_in_plane_GPa": 0.0, "mean_bond_lengths_A": {"Al–As": 2.513, "Al–Sb": 2.662}, "band_gap_eV": {"HSE06": 1.715, "HSE06 with spin–orbit coupling": 1.518}, "HSE06_valleys_above_conduction_edge_eV": {"X": [0.01, 0.01, 0.0], "Δ": [0.0, 0.03, 0.0], "L": [0.22, 0.2, 0.2, 0.22], "Γ": [0.46]}, "splitting_of_top_two_valence_bands_from_its_parents_under_this_strain_eV": 0.0, "small_cells_own_highest_level_above_the_valence_edge_eV": 0.011, "structure_before_relaxing": {"cell_A": [[8.63, 0.0, 0.0], [0.0, 12.204, 0.0], [0.0, 0.0, 8.63]], "symbols": ["Al", "As", "Al", "Sb", "Al", "Sb", "Al", "As", "Al", "Sb", "Al", "Sb", "Al", "Sb", "Al", "Sb", "Al", "Sb", "Al", "Sb", "Al", "Sb", "Al", "Sb", "Al", "Sb", "Al", "Sb", "Al", "Sb", "Al", "Sb"], "positions_A": [[0.0, 0.0, 1.079], [0.0, 1.526, 3.236], [2.157, 3.051, 3.236], [2.157, 4.576, 1.079], [0.0, 0.0, 5.393], [0.0, 1.526, 7.551], [2.157, 3.051, 7.551], [2.157, 4.576, 5.393], [0.0, 6.102, 1.079], [0.0, 7.628, 3.236], [2.157, 9.153, 3.236], [2.157, 10.678, 1.079], [0.0, 6.102, 5.393], [0.0, 7.628, 7.551], [2.157, 9.153, 7.551], [2.157, 10.678, 5.393], [4.315, 0.0, 1.079], [4.315, 1.526, 3.236], [6.472, 3.051, 3.236], [6.472, 4.576, 1.079], [4.315, 0.0, 5.393], [4.315, 1.526, 7.551], [6.472, 3.051, 7.551], [6.472, 4.576, 5.393], [4.315, 6.102, 1.079], [4.315, 7.628, 3.236], [6.472, 9.153, 3.236], [6.472, 10.678, 1.079], [4.315, 6.102, 5.393], [4.315, 7.628, 7.551], [6.472, 9.153, 7.551], [6.472, 10.678, 5.393]]}, "structure_after_relaxing": {"cell_A": [[8.63, 0.0, 0.0], [0.0, 12.204, 0.0], [0.0, 0.0, 8.632]], "symbols": ["Al", "As", "Al", "Sb", "Al", "Sb", "Al", "As", "Al", "Sb", "Al", "Sb", "Al", "Sb", "Al", "Sb", "Al", "Sb", "Al", "Sb", "Al", "Sb", "Al", "Sb", "Al", "Sb", "Al", "Sb", "Al", "Sb", "Al", "Sb"], "positions_A": [[0.017, 0.118, 1.191], [0.026, 1.561, 3.258], [2.06, 3.051, 3.334], [2.14, 4.538, 1.093], [0.002, 0.096, 5.29], [0.02, 1.546, 7.54], [2.147, 3.138, 7.443], [2.136, 4.541, 5.37], [0.005, 6.099, 1.078], [0.016, 7.596, 3.26], [2.157, 9.153, 3.238], [2.135, 10.711, 1.097], [0.105, 6.006, 5.393], [0.016, 7.597, 7.529], [2.141, 9.178, 7.554], [2.135, 10.709, 5.379], [4.301, 0.028, 1.085], [4.3, 1.564, 3.254], [6.582, 2.964, 3.247], [6.489, 4.545, 1.104], [4.316, 0.003, 5.39], [4.29, 1.556, 7.537], [6.476, 3.051, 7.549], [6.485, 4.556, 5.375], [4.308, 6.074, 1.093], [4.297, 7.595, 3.259], [6.472, 9.129, 3.254], [6.495, 10.709, 1.097], [4.203, 5.984, 5.378], [4.297, 7.597, 7.53], [6.488, 9.153, 7.538], [6.497, 10.709, 5.379]]}}, "second_layer": {"material": "Hg0.3125Cd0.6875Se", "cell": "one special quasirandom structure of 32 atoms", "unstrained_a_by_Vegards_law_A": 6.13, "mean_strain_in_plane_percent": -0.46, "strain_along_growth_axis_percent": 0.48, "mean_tensile_stress_in_plane_GPa": -0.3, "mean_bond_lengths_A": {"Cd–Se": 2.644, "Hg–Se": 2.665}, "band_gap_eV": {"HSE06": 0.905, "HSE06 with spin–orbit coupling": 0.806}, "HSE06_valleys_above_conduction_edge_eV": {"Γ": [0.0], "L": [1.91, 1.89, 1.81, 1.81], "X": [2.93, 2.93, 2.91], "Δ": [3.01, 3.01, 2.98]}, "splitting_of_top_two_valence_bands_from_its_parents_under_this_strain_eV": 0.025, "small_cells_own_highest_level_above_the_valence_edge_eV": -0.001, "structure_before_relaxing": {"cell_A": [[8.63, 0.0, 0.0], [0.0, 12.204, 0.0], [0.0, 0.0, 8.693]], "symbols": ["Hg", "Se", "Cd", "Se", "Hg", "Se", "Hg", "Se", "Cd", "Se", "Hg", "Se", "Cd", "Se", "Cd", "Se", "Hg", "Se", "Cd", "Se", "Cd", "Se", "Cd", "Se", "Cd", "Se", "Cd", "Se", "Cd", "Se", "Cd", "Se"], "positions_A": [[0.0, 0.0, 1.087], [0.0, 1.526, 3.26], [2.157, 3.051, 3.26], [2.157, 4.576, 1.087], [0.0, 0.0, 5.433], [0.0, 1.526, 7.606], [2.157, 3.051, 7.606], [2.157, 4.576, 5.433], [0.0, 6.102, 1.087], [0.0, 7.628, 3.26], [2.157, 9.153, 3.26], [2.157, 10.678, 1.087], [0.0, 6.102, 5.433], [0.0, 7.628, 7.606], [2.157, 9.153, 7.606], [2.157, 10.678, 5.433], [4.315, 0.0, 1.087], [4.315, 1.526, 3.26], [6.472, 3.051, 3.26], [6.472, 4.576, 1.087], [4.315, 0.0, 5.433], [4.315, 1.526, 7.606], [6.472, 3.051, 7.606], [6.472, 4.576, 5.433], [4.315, 6.102, 1.087], [4.315, 7.628, 3.26], [6.472, 9.153, 3.26], [6.472, 10.678, 1.087], [4.315, 6.102, 5.433], [4.315, 7.628, 7.606], [6.472, 9.153, 7.606], [6.472, 10.678, 5.433]]}, "structure_after_relaxing": {"cell_A": [[8.63, 0.0, 0.0], [0.0, 12.204, 0.0], [0.0, 0.0, 8.711]], "symbols": ["Hg", "Se", "Cd", "Se", "Hg", "Se", "Hg", "Se", "Cd", "Se", "Hg", "Se", "Cd", "Se", "Cd", "Se", "Hg", "Se", "Cd", "Se", "Cd", "Se", "Cd", "Se", "Cd", "Se", "Cd", "Se", "Cd", "Se", "Cd", "Se"], "positions_A": [[-0.003, 0.007, 1.092], [-0.001, 1.545, 3.267], [2.161, 3.06, 3.264], [2.158, 4.589, 1.104], [-0.006, 0.003, 5.442], [-0.012, 1.537, 7.623], [2.162, 3.073, 7.619], [2.158, 4.591, 5.424], [-0.004, 6.108, 1.085], [-0.017, 7.606, 3.268], [2.16, 9.144, 3.272], [2.157, 10.657, 1.079], [-0.005, 6.108, 5.449], [-0.002, 7.617, 7.622], [2.156, 9.143, 7.619], [2.169, 10.67, 5.458], [4.318, 0.008, 1.091], [4.315, 1.533, 3.28], [6.468, 3.066, 3.266], [6.472, 4.572, 1.089], [4.314, 0.008, 5.439], [4.329, 1.524, 7.607], [6.468, 3.073, 7.623], [6.473, 4.572, 5.445], [4.32, 6.108, 1.084], [4.336, 7.603, 3.267], [6.474, 9.158, 3.272], [6.473, 10.644, 1.088], [4.321, 6.108, 5.449], [4.315, 7.617, 7.622], [6.472, 9.148, 7.617], [6.453, 10.658, 5.446]]}}, "superlattice_before_relaxing": {"cell_A": [[8.63, 0.0, 0.0], [0.0, 12.204, 0.0], [0.0, 0.0, 34.686]], "symbols": ["Al", "As", "Al", "Sb", "Al", "Sb", "Al", "As", "Al", "Sb", "Al", "Sb", "Al", "Sb", "Al", "Sb", "Al", "Sb", "Al", "Sb", "Al", "Sb", "Al", "Sb", "Al", "Sb", "Al", "Sb", "Al", "Sb", "Al", "Sb", "Al", "As", "Al", "Sb", "Al", "Sb", "Al", "As", "Al", "Sb", "Al", "Sb", "Al", "Sb", "Al", "Sb", "Al", "Sb", "Al", "Sb", "Al", "Sb", "Al", "Sb", "Al", "Sb", "Al", "Sb", "Al", "Sb", "Al", "Sb", "Hg", "Se", "Cd", "Se", "Hg", "Se", "Hg", "Se", "Cd", "Se", "Hg", "Se", "Cd", "Se", "Cd", "Se", "Hg", "Se", "Cd", "Se", "Cd", "Se", "Cd", "Se", "Cd", "Se", "Cd", "Se", "Cd", "Se", "Cd", "Se", "Hg", "Se", "Cd", "Se", "Hg", "Se", "Hg", "Se", "Cd", "Se", "Hg", "Se", "Cd", "Se", "Cd", "Se", "Hg", "Se", "Cd", "Se", "Cd", "Se", "Cd", "Se", "Cd", "Se", "Cd", "Se", "Cd", "Se", "Cd", "Se"], "positions_A": [[0.017, 0.118, 1.191], [0.026, 1.561, 3.258], [2.06, 3.051, 3.334], [2.14, 4.538, 1.093], [0.002, 0.096, 5.29], [0.02, 1.546, 7.54], [2.147, 3.138, 7.443], [2.136, 4.541, 5.37], [0.005, 6.099, 1.078], [0.016, 7.596, 3.26], [2.157, 9.153, 3.238], [2.135, 10.711, 1.097], [0.105, 6.006, 5.393], [0.016, 7.597, 7.529], [2.141, 9.178, 7.554], [2.135, 10.709, 5.379], [4.301, 0.028, 1.085], [4.3, 1.564, 3.254], [6.582, 2.964, 3.247], [6.489, 4.545, 1.104], [4.316, 0.003, 5.39], [4.29, 1.556, 7.537], [6.476, 3.051, 7.549], [6.485, 4.556, 5.375], [4.308, 6.074, 1.093], [4.297, 7.595, 3.259], [6.472, 9.129, 3.254], [6.495, 10.709, 1.097], [4.203, 5.984, 5.378], [4.297, 7.597, 7.53], [6.488, 9.153, 7.538], [6.497, 10.709, 5.379], [0.017, 0.118, 9.823], [0.026, 1.561, 11.891], [2.06, 3.051, 11.967], [2.14, 4.538, 9.726], [0.002, 0.096, 13.923], [0.02, 1.546, 16.173], [2.147, 3.138, 16.076], [2.136, 4.541, 14.002], [0.005, 6.099, 9.711], [0.016, 7.596, 11.892], [2.157, 9.153, 11.87], [2.135, 10.711, 9.73], [0.105, 6.006, 14.026], [0.016, 7.597, 16.161], [2.141, 9.178, 16.186], [2.135, 10.709, 14.011], [4.301, 0.028, 9.718], [4.3, 1.564, 11.887], [6.582, 2.964, 11.88], [6.489, 4.545, 9.736], [4.316, 0.003, 14.022], [4.29, 1.556, 16.169], [6.476, 3.051, 16.182], [6.485, 4.556, 14.007], [4.308, 6.074, 9.725], [4.297, 7.595, 11.891], [6.472, 9.129, 11.886], [6.495, 10.709, 9.729], [4.203, 5.984, 14.01], [4.297, 7.597, 16.163], [6.488, 9.153, 16.17], [6.497, 10.709, 14.011], [8.627, 0.007, 18.357], [8.628, 1.545, 20.531], [2.161, 3.06, 20.528], [2.158, 4.589, 18.369], [8.623, 0.003, 22.707], [8.618, 1.537, 24.887], [2.162, 3.073, 24.884], [2.158, 4.591, 22.688], [8.625, 6.108, 18.349], [8.612, 7.606, 20.532], [2.16, 9.144, 20.537], [2.157, 10.657, 18.344], [8.625, 6.108, 22.714], [8.628, 7.617, 24.886], [2.156, 9.143, 24.883], [2.169, 10.67, 22.723], [4.318, 0.008, 18.356], [4.315, 1.533, 20.544], [6.468, 3.066, 20.531], [6.472, 4.572, 18.354], [4.314, 0.008, 22.704], [4.329, 1.524, 24.872], [6.468, 3.073, 24.888], [6.473, 4.572, 22.709], [4.32, 6.108, 18.348], [4.336, 7.603, 20.532], [6.474, 9.158, 20.537], [6.473, 10.644, 18.353], [4.321, 6.108, 22.714], [4.315, 7.617, 24.886], [6.472, 9.148, 24.882], [6.453, 10.658, 22.71], [8.627, 0.007, 27.067], [8.628, 1.545, 29.242], [2.161, 3.06, 29.239], [2.158, 4.589, 27.08], [8.623, 0.003, 31.417], [8.618, 1.537, 33.598], [2.162, 3.073, 33.594], [2.158, 4.591, 31.399], [8.625, 6.108, 27.06], [8.612, 7.606, 29.243], [2.16, 9.144, 29.248], [2.157, 10.657, 27.054], [8.625, 6.108, 31.425], [8.628, 7.617, 33.597], [2.156, 9.143, 33.594], [2.169, 10.67, 31.434], [4.318, 0.008, 27.066], [4.315, 1.533, 29.255], [6.468, 3.066, 29.241], [6.472, 4.572, 27.065], [4.314, 0.008, 31.414], [4.329, 1.524, 33.583], [6.468, 3.073, 33.598], [6.473, 4.572, 31.42], [4.32, 6.108, 27.059], [4.336, 7.603, 29.242], [6.474, 9.158, 29.248], [6.473, 10.644, 27.064], [4.321, 6.108, 31.425], [4.315, 7.617, 33.597], [6.472, 9.148, 33.592], [6.453, 10.658, 31.421]]}, "superlattice_after_relaxing": {"cell_A": [[8.63, 0.0, 0.0], [0.0, 12.204, 0.0], [0.0, 0.0, 34.686]], "symbols": ["Al", "As", "Al", "Sb", "Al", "Sb", "Al", "As", "Al", "Sb", "Al", "Sb", "Al", "Sb", "Al", "Sb", "Al", "Sb", "Al", "Sb", "Al", "Sb", "Al", "Sb", "Al", "Sb", "Al", "Sb", "Al", "Sb", "Al", "Sb", "Al", "As", "Al", "Sb", "Al", "Sb", "Al", "As", "Al", "Sb", "Al", "Sb", "Al", "Sb", "Al", "Sb", "Al", "Sb", "Al", "Sb", "Al", "Sb", "Al", "Sb", "Al", "Sb", "Al", "Sb", "Al", "Sb", "Al", "Sb", "Hg", "Se", "Cd", "Se", "Hg", "Se", "Hg", "Se", "Cd", "Se", "Hg", "Se", "Cd", "Se", "Cd", "Se", "Hg", "Se", "Cd", "Se", "Cd", "Se", "Cd", "Se", "Cd", "Se", "Cd", "Se", "Cd", "Se", "Cd", "Se", "Hg", "Se", "Cd", "Se", "Hg", "Se", "Hg", "Se", "Cd", "Se", "Hg", "Se", "Cd", "Se", "Cd", "Se", "Hg", "Se", "Cd", "Se", "Cd", "Se", "Cd", "Se", "Cd", "Se", "Cd", "Se", "Cd", "Se", "Cd", "Se"], "positions_A": [[0.01, 0.257, 1.188], [0.025, 1.749, 3.236], [2.06, 3.23, 3.415], [2.137, 4.795, 1.262], [0.002, 0.28, 5.268], [0.02, 1.735, 7.516], [2.148, 3.325, 7.478], [2.137, 4.735, 5.419], [-0.035, 6.271, 1.006], [0.015, 7.784, 3.202], [2.158, 9.348, 3.254], [2.137, 10.889, 1.122], [0.103, 6.197, 5.356], [0.017, 7.785, 7.502], [2.142, 9.365, 7.578], [2.136, 10.893, 5.402], [4.31, 0.167, 1.036], [4.301, 1.753, 3.191], [6.583, 3.16, 3.267], [6.495, 4.691, 1.103], [4.314, 0.193, 5.342], [4.292, 1.742, 7.502], [6.476, 3.24, 7.57], [6.485, 4.744, 5.397], [4.352, 6.231, 1.055], [4.3, 7.782, 3.217], [6.472, 9.318, 3.301], [6.496, 10.888, 1.17], [4.206, 6.173, 5.35], [4.298, 7.786, 7.507], [6.488, 9.34, 7.567], [6.495, 10.899, 5.417], [0.016, 0.301, 9.786], [0.025, 1.751, 11.836], [2.062, 3.235, 11.983], [2.141, 4.732, 9.75], [-0.001, 0.273, 13.834], [0.009, 1.791, 16.009], [2.154, 3.334, 16.103], [2.134, 4.735, 14.021], [0.005, 6.291, 9.69], [0.016, 7.789, 11.871], [2.156, 9.348, 11.92], [2.136, 10.894, 9.76], [0.107, 6.212, 14.01], [0.022, 7.751, 16.158], [2.147, 9.305, 16.26], [2.129, 10.891, 14.089], [4.301, 0.212, 9.681], [4.301, 1.747, 11.849], [6.58, 3.153, 11.912], [6.488, 4.735, 9.761], [4.318, 0.17, 13.966], [4.3, 1.785, 16.057], [6.47, 3.26, 16.255], [6.486, 4.753, 14.052], [4.309, 6.266, 9.702], [4.296, 7.788, 11.864], [6.471, 9.32, 11.927], [6.494, 10.892, 9.759], [4.2, 6.178, 13.975], [4.292, 7.762, 16.108], [6.482, 9.264, 16.215], [6.502, 10.884, 14.076], [8.642, 0.025, 18.049], [8.628, 1.284, 20.478], [2.157, 2.798, 20.461], [2.162, 4.425, 18.273], [8.624, -0.187, 22.7], [8.623, 1.32, 24.901], [2.161, 2.879, 24.841], [2.156, 4.365, 22.618], [8.63, 6.039, 18.303], [8.601, 7.401, 20.571], [2.159, 8.919, 20.5], [2.16, 10.534, 18.335], [8.625, 5.888, 22.744], [8.627, 7.403, 24.908], [2.154, 8.938, 24.859], [2.162, 10.454, 22.693], [4.3, 0.043, 18.112], [4.312, 1.286, 20.539], [6.47, 2.792, 20.531], [6.466, 4.422, 18.368], [4.31, -0.208, 22.717], [4.324, 1.312, 24.883], [6.47, 2.858, 24.869], [6.473, 4.349, 22.681], [4.312, 6.065, 18.272], [4.345, 7.397, 20.56], [6.473, 8.975, 20.464], [6.468, 10.525, 18.282], [4.319, 5.888, 22.739], [4.314, 7.401, 24.908], [6.472, 8.945, 24.85], [6.456, 10.447, 22.67], [8.626, -0.179, 27.114], [8.63, 1.318, 29.323], [2.158, 2.852, 29.248], [2.158, 4.363, 27.071], [8.631, -0.231, 31.521], [8.639, 1.386, 33.716], [2.164, 3.099, 33.866], [2.166, 4.342, 31.44], [8.628, 5.895, 27.087], [8.614, 7.386, 29.277], [2.159, 8.934, 29.21], [2.155, 10.454, 27.036], [8.642, 5.857, 31.443], [8.624, 7.483, 33.601], [2.149, 9.103, 33.714], [2.173, 10.438, 31.418], [4.319, -0.19, 27.089], [4.314, 1.318, 29.291], [6.471, 2.848, 29.222], [6.472, 4.356, 27.053], [4.309, -0.215, 31.451], [4.305, 1.366, 33.615], [6.468, 2.954, 33.654], [6.469, 4.356, 31.401], [4.317, 5.898, 27.094], [4.336, 7.388, 29.289], [6.478, 8.947, 29.226], [6.476, 10.437, 27.047], [4.308, 5.881, 31.473], [4.322, 7.476, 33.658], [6.482, 9.135, 33.725], [6.451, 10.442, 31.412]]}, "run_times": ["r²SCAN+rVV10 relaxation of a strained layer in VASP, 2 runs (32 atoms): 1,370 to 1,533 s each on 16 vCPUs (AMD EPYC).", "r²SCAN and HSE06 levels of a strained layer in VASP, 2 runs (32 atoms): 531 to 2,287 s each on 16 vCPUs (AMD EPYC, Intel Xeon).", "r²SCAN levels of a strained layer, without and with spin–orbit coupling, in VASP, 2 runs (32 atoms): 612 to 923 s each on 16 vCPUs (AMD EPYC).", "r²SCAN relaxation of the superlattice in VASP (128 atoms): 3,108 s on 60 vCPUs (AMD EPYC)."]}